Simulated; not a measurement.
{"formula": "InClF2", "space_group": "P4_2/mnm", "property": "effective masses", "method": {"name": "r²SCAN without spin–orbit coupling or phonons, as the bare bands' conductivity masses, averaged over each edge's carriers at 300 K", "program": "The DFT code and BoltzTraP2 26.3.1", "known_error": "In our tests against HSE06 with spin–orbit coupling, r²SCAN's mean masses were 8% off for the electrons of 12 semiconductors and 13% off for the holes of nine, which were mostly too light."}, "notes": ["A carrier's mass is the harmonic mean over directions.", "The distance to the next band is the least at one k-point, among the states within 0.1 eV of the edge.", "Spin–orbit coupling splits a degenerate valence top, and can make the holes' density-of-states mass lighter.", "Values are capped at 50 mₑ. A heavier mass is only rough, and the interpolation's noise can make it far too light.", "The remaining notes are on the crystal's structure and ground state.", "The gap of a halide in r²SCAN is typically 25 to 35% too narrow, by our tests."], "caution": "Some of these results are doubtful; see the notes after them.", "values": {"electron_mass_mₑ": 0.45, "electron_masses_by_direction_mₑ": {"in the ab plane": 0.48, "along c": 0.41}, "electron_density_of_states_mass_mₑ": 0.45, "effective_density_of_conduction_states_at_300_K_per_cm3": 7.5e+18, "conduction_bottom_at": "Γ", "distance_to_the_next_conduction_band_eV": 1.16, "hole_mass_mₑ": 2.4, "hole_masses_by_direction_mₑ": {"in the ab plane": 1.6, "along c": "over 50"}, "hole_density_of_states_mass_mₑ": 6.9, "effective_density_of_valence_states_at_300_K_per_cm3": 4.6e+20, "valence_top_at": "A", "distance_to_the_next_valence_band_eV": 0.0}, "structure": {"cell": {"a": 5.134, "c": 10.736}, "sites": [["In", "4e", 0, 0, 0.1726], ["Cl", "4f", 0.2324, 0.2324, 0], ["F", "8j", 0.2132, 0.2132, 0.3035]], "relaxed_in": "r²SCAN", "starting_structure": "a calculated one, made by putting other elements into a structure from the Materials Project or the Crystallography Open Database and relaxing it with the learned potential PET-OMat"}, "ground_state": {"method": "r²SCAN", "program": "dft", "energy_above_hull_meV_per_atom": 11, "magnetic_order": "none"}, "notes_on_the_results": {"notes": ["Holes, whose edge lies at A: 1.57 mₑ in the ab plane and over 2600 along c, with a harmonic mean of 2.36. Their density-of-states mass, with all bands and valleys, is 6.90 mₑ. Two bands meet at the edge, to within 5 meV.", "HSE06 puts the valence top at M, so the holes' masses may differ from these."]}, "run_times": {"this_property": ["r²SCAN single point with band energies, 2 runs (16 atoms, 75 k-points): 8 s (bands at 1 k-point) and 13 s (bands at 30 k-points) on 4 vCPUs (AMD EPYC).", "r²SCAN single point with band energies, 5 runs (16 atoms, 75 k-points): from 8 s (bands at 168 k-points) to 22 s (bands at 320 k-points) on 16 vCPUs, summing to 57 s.", "BoltzTraP2, band interpolation and Boltzmann transport (16 atoms, 5 bands, 570 irreducible k-points): 12 s on 4 vCPUs (Intel Xeon).", "Together these used 17 vCPU-minutes."]}}